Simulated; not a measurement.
{"material": "amorphous SiO₂/largely crystalline HfO₂ with an oxide layer of 75% Sn and 25% Y", "family": "dipole layers between amorphous silica and largely crystalline hafnia", "design": {"dopant": "Sn", "codopant": "Y", "share": 25}, "added_cations_1e14_per_cm2": {"Sn": 5.44, "Y": 1.81}, "method": "Learned potentials made this structure. NEP89 quenched the two films, and PET-MAD relaxed them, and then, with every mass set to 25 u, melted the middle of the stack at 5000 K, held it at 3200 K for 4.5 ps, cooled it to 1400 K in 9 ps and then to 100 K, and relaxed it. r²SCAN at 500 eV (PAW, Γ point, dipole correction) then relaxed it for up to 12 steps, towards 0.12 eV/Å. Atoms tagged 0 stayed where the potentials put them, and those tagged 2 moved as one body. The undoped stacks' and crystalline oxides' values were calculated beforehand in the DFT code, with the same PAW files. A threshold shift is the vacuum step of a blank, which is the same stack with a layer of HfO₂, less this stack's.", "check_against_measurements": "This method missed its check: for six elements, differences between mean shifts were 0.32 V off, where 0.25 was allowed and predicting no change gives 0.44. That supports a large change's direction, and not its size. The other quantities are unchecked. No measured shift was compared for Sn. Measured with Y alone, in other stacks: −0.14 V for 0.1 nm of its oxide, and −0.22 V for 0.7 nm (Zheng et al., IEEE Transactions on Electron Devices, 2022).", "limits": "There is no silicon channel, gate metal or fixed charge, and the layer was put at the interface by hand. The potentials have no explicit long-range electrostatics. PET-MAD's energies favour large dipoles more than r²SCAN's do, so it probably exaggerates differences between layers. The slab's free faces can set its gap. The melt's height is fixed by an assumed volume for each oxide, which the added thickness mostly repeats.", "note": "This is one small glass. Its step scatters from glass to glass by 0.6 to 1.2 V, depending on the layer, so only the mean of many is a prediction. A state's shares are as the DFT code divides it among the atoms, and another division would give other shares.", "zero_of_the_shifts": "The blank only adds HfO₂ to HfO₂, which should shift nothing, yet its vacuum step lies 0.26 ± 0.05 V from that of the stack with no layer, for an unknown cause. So the zero of these shifts is unsure by about that much, and those from the blank were mostly more negative than the measured ones. This layer's mean shift is negative from the blank and positive from the stack with no layer, so the calculation doesn't show which way it moves a threshold.", "threshold_shift_of_all_cells_V": {"mean": -0.056, "standard_error": 0.067, "cells": 123, "mean_from_the_stack_with_no_layer": 0.187}, "r2SCAN": {"vacuum_step_hafnia_less_silica_eV": -1.784, "slab_gap_eV": 3.287, "highest_filled_state_shares": {"O": 0.96, "Si": 0.0, "Hf": 0.01, "Sn": 0.02, "Y": 0.0}, "lowest_empty_state_shares": {"O": 0.59, "Si": 0.03, "Hf": 0.06, "Sn": 0.31, "Y": 0.01}, "threshold_shift_V": 0.446, "largest_force_left_eV_per_angstrom": 0.591, "dopants": {"Sn": {"effective_coordination_number": 5.07, "oxygen_bond_angstrom": 2.035, "share_of_its_oxygens_on_Si": 0.54, "share_of_its_oxygens_on_Hf": 0.46}, "Y": {"effective_coordination_number": 4.8, "oxygen_bond_angstrom": 2.275, "share_of_its_oxygens_on_Si": 0.45, "share_of_its_oxygens_on_Hf": 0.45}}, "Si_O_Si_bridges": 41, "oxygens_on_one_Si": 14, "O_O_bonds": 0}, "structure_from_the_learned_potentials": {"cell_angstrom": [10.5, 10.5, 30.0], "elements": "O Si O O O O Si O O O Si O O O Si O O Si O Si O Si O O O Si O Si Si O Si Si O O O O Si O O O O O Si O O O O O Si Si Si Si O O O O O O O O Si O O Si Si Si O O Si O Si O Hf O O O Hf Hf Hf O O O Hf Hf O O O Hf Hf O O Hf O O O O Hf O O Hf Hf Hf O O O O O O Hf O Hf O O O O O Hf O Hf Hf O Hf O Hf O O O O O O Hf O Hf O O O O O Hf Hf O O O O Sn O Y O O O Sn O O O O Sn Sn Y Sn O O O O O O O Sn", "tags": "10101111011001011011101010001011110111000010000100101010010000010110110022222221112212211212111112211222112221112121212121212121221122121211121111111111111111111111111", "positions_angstrom": [[6.85, 2.589, 13.802], [9.276, 6.598, 9.136], [1.383, 10.221, 10.65], [2.996, 5.014, 5.419], [8.834, 3.233, 10.403], [9.741, 8.508, 11.24], [5.247, 6.452, 14.343], [9.03, 8.555, 15.431], [1.563, 6.036, 7.15], [9.029, 6.105, 10.64], [1.628, 5.052, 14.813], [9.256, 2.443, 7.704], [2.486, 1.594, 9.143], [0.652, 9.352, 13.12], [8.118, 1.306, 7.592], [9.824, 1.158, 10.048], [5.112, 6.436, 12.722], [5.619, 5.34, 8.69], [3.728, 0.781, 11.477], [2.812, 0.347, 10.189], [5.376, 4.884, 14.807], [3.418, 9.474, 7.673], [3.381, 9.849, 13.692], [8.483, 7.932, 8.618], [8.149, 0.21, 14.156], [4.455, 5.193, 6.122], [5.246, 6.572, 5.76], [1.819, 4.564, 6.486], [7.173, 1.087, 13.216], [4.248, 5.209, 7.78], [4.113, 0.614, 13.066], [10.44, 2.711, 10.274], [2.082, 6.096, 13.696], [0.752, 2.691, 11.686], [0.328, 7.123, 9.082], [7.27, 7.367, 11.797], [0.786, 8.998, 11.534], [9.207, 3.154, 13.132], [0.644, 3.569, 8.991], [4.739, 2.2, 7.836], [10.146, 8.079, 6.708], [4.772, 8.794, 7.097], [8.913, 7.221, 11.827], [6.522, 4.073, 8.171], [7.016, 1.912, 6.558], [3.622, 9.763, 9.276], [6.17, 6.789, 8.218], [7.548, 1.159, 11.643], [5.922, 2.996, 7.08], [5.887, 7.631, 6.844], [8.269, 1.675, 10.3], [8.675, 8.676, 7.192], [1.998, 7.916, 11.636], [8.685, 10.321, 7.241], [0.364, 1.279, 14.117], [0.257, 4.085, 6.383], [2.465, 3.141, 7.008], [9.462, 6.708, 13.247], [2.119, 8.528, 7.526], [7.323, 1.287, 9.007], [10.026, 3.853, 7.837], [3.101, 0.407, 6.94], [5.366, 3.873, 5.82], [6.329, 6.01, 11.724], [0.922, 7.451, 7.589], [7.841, 3.877, 13.55], [7.163, 4.793, 12.405], [9.201, 5.213, 8.237], [0.24, 2.635, 13.272], [5.674, 5.489, 10.316], [3.167, 1.871, 7.688], [7.318, 8.254, 6.354], [9.51, 2.455, 23.051], [8.155, 9.459, 24.512], [2.904, 5.955, 24.522], [8.155, 5.954, 24.513], [9.523, 5.954, 23.045], [6.853, 4.202, 24.151], [9.522, 9.456, 23.043], [9.235, 6.024, 20.671], [6.683, 9.772, 20.2], [3.915, 5.953, 20.935], [1.608, 7.704, 24.152], [6.86, 7.705, 24.143], [1.185, 2.569, 17.537], [8.096, 0.719, 22.562], [5.705, 2.457, 24.58], [6.752, 5.16, 16.574], [7.746, 7.829, 20.432], [2.846, 4.197, 22.571], [6.727, 4.566, 18.616], [1.6, 0.707, 24.159], [6.833, 2.362, 19.85], [3.889, 9.422, 20.845], [5.947, 3.219, 16.619], [6.73, 5.906, 20.748], [5.137, 9.397, 18.67], [0.452, 2.455, 24.581], [5.375, 4.202, 22.767], [5.28, 2.658, 18.473], [2.744, 4.158, 20.508], [4.27, 5.955, 23.049], [0.127, 4.202, 22.768], [5.715, 5.96, 24.571], [2.864, 4.587, 15.768], [5.744, 0.258, 13.354], [2.859, 7.707, 22.567], [5.374, 0.709, 22.767], [4.258, 2.456, 23.058], [1.23, 9.067, 20.712], [2.999, 0.744, 20.509], [1.444, 5.683, 19.977], [5.716, 9.454, 24.573], [1.52, 2.569, 20.47], [5.385, 7.707, 22.755], [6.344, 7.694, 19.008], [6.853, 0.708, 24.15], [1.495, 8.476, 15.331], [4.27, 9.457, 23.051], [0.054, 9.433, 19.181], [2.896, 2.458, 24.54], [2.476, 7.571, 20.405], [8.097, 4.196, 22.563], [7.948, 4.242, 20.334], [0.463, 5.958, 24.576], [3.379, 9.62, 17.343], [2.904, 9.458, 24.523], [4.013, 2.486, 20.998], [0.126, 0.709, 22.768], [2.845, 0.719, 22.572], [5.262, 6.014, 19.256], [8.135, 4.73, 14.92], [1.602, 4.202, 24.158], [8.147, 2.457, 24.531], [0.555, 5.788, 15.856], [0.137, 7.706, 22.758], [3.851, 2.031, 13.839], [8.11, 7.707, 22.558], [7.966, 0.75, 20.482], [10.136, 6.158, 18.789], [9.174, 9.49, 20.919], [0.462, 9.452, 24.574], [3.837, 1.961, 16.857], [9.131, 7.923, 18.949], [10.466, 9.938, 14.889], [4.09, 7.466, 14.867], [2.824, 7.572, 16.818], [1.04, 3.75, 14.096], [8.623, 6.063, 17.109], [4.511, 0.858, 19.104], [2.203, 0.82, 17.17], [1.612, 0.402, 19.079], [0.436, 10.409, 16.791], [4.072, 4.167, 18.968], [5.16, 6.126, 17.203], [9.282, 6.536, 15.224], [0.043, 2.391, 19.122], [6.848, 9.248, 15.231], [4.271, 3.234, 15.342], [9.518, 4.148, 18.924], [9.38, 0.724, 19.003], [3.809, 7.593, 18.903], [9.211, 2.52, 20.929], [6.224, 9.83, 17.132], [1.103, 7.685, 18.452], [6.666, 7.011, 14.993], [2.436, 8.063, 13.589]]}, "structure_after_r2SCAN": {"cell_angstrom": [10.5, 10.5, 30.0], "elements": "O Si O O O O Si O O O Si O O O Si O O Si O Si O Si O O O Si O Si Si O Si Si O O O O Si O O O O O Si O O O O O Si Si Si Si O O O O O O O O Si O O Si Si Si O O Si O Si O Hf O O O Hf Hf Hf O O O Hf Hf O O O Hf Hf O O Hf O O O O Hf O O Hf Hf Hf O O O O O O Hf O Hf O O O O O Hf O Hf Hf O Hf O Hf O O O O O O Hf O Hf O O O O O Hf Hf O O O O Sn O Y O O O Sn O O O O Sn Sn Y Sn O O O O O O O Sn", "tags": "10101111011001011011101010001011110111000010000100101010010000010110110022222221112212211212111112211222112221112121212121212121221122121211121111111111111111111111111", "positions_angstrom": [[6.55, 2.85, 13.719], [9.276, 6.598, 9.136], [1.272, 10.233, 10.462], [2.996, 5.014, 5.419], [8.741, 3.352, 10.364], [9.456, 8.667, 11.095], [4.84, 6.818, 14.113], [8.458, 8.816, 15.2], [1.563, 6.036, 7.15], [8.961, 6.166, 10.642], [1.196, 5.472, 14.973], [9.256, 2.443, 7.704], [2.486, 1.594, 9.143], [0.068, 10.124, 12.828], [8.118, 1.306, 7.592], [9.741, 1.256, 10.198], [4.819, 6.701, 12.497], [5.619, 5.34, 8.69], [3.57, 0.852, 11.426], [2.737, 0.335, 10.132], [4.766, 5.281, 14.64], [3.418, 9.474, 7.673], [2.911, 10.471, 13.815], [8.483, 7.932, 8.618], [7.829, 0.515, 14.141], [4.455, 5.193, 6.122], [5.246, 6.572, 5.76], [1.819, 4.564, 6.486], [6.86, 1.363, 13.161], [4.248, 5.209, 7.78], [3.81, 1.014, 13.022], [10.349, 2.829, 10.318], [1.98, 6.691, 14.274], [0.572, 2.924, 11.77], [0.328, 7.123, 9.082], [7.043, 7.518, 11.569], [0.405, 9.314, 11.481], [8.961, 3.386, 13.192], [0.644, 3.569, 8.991], [4.739, 2.2, 7.836], [10.146, 8.079, 6.708], [4.772, 8.794, 7.097], [8.678, 7.37, 11.705], [6.522, 4.073, 8.171], [7.016, 1.912, 6.558], [3.622, 9.763, 9.276], [6.17, 6.789, 8.218], [7.321, 1.363, 11.622], [5.922, 2.996, 7.08], [5.887, 7.631, 6.844], [8.174, 1.791, 10.315], [8.675, 8.676, 7.192], [1.509, 8.153, 11.857], [8.685, 10.321, 7.241], [0.254, 1.726, 14.324], [0.257, 4.085, 6.383], [2.465, 3.141, 7.008], [9.163, 6.946, 13.183], [2.119, 8.528, 7.526], [7.323, 1.287, 9.007], [10.026, 3.853, 7.837], [3.101, 0.407, 6.94], [5.366, 3.873, 5.82], [6.093, 6.179, 11.632], [0.922, 7.451, 7.589], [7.574, 4.105, 13.541], [6.95, 5.042, 12.397], [9.201, 5.213, 8.237], [0.037, 3.003, 13.338], [5.527, 5.478, 10.285], [3.167, 1.871, 7.688], [7.318, 8.254, 6.354], [8.698, 2.982, 22.74], [7.343, 9.986, 24.201], [2.093, 6.482, 24.21], [7.343, 6.481, 24.202], [8.711, 6.48, 22.733], [6.042, 4.729, 23.84], [8.711, 9.983, 22.732], [8.488, 6.551, 20.384], [5.953, 10.297, 19.867], [3.158, 6.495, 20.644], [0.796, 8.231, 23.84], [6.048, 8.232, 23.832], [0.252, 2.977, 16.933], [7.285, 1.246, 22.25], [4.893, 2.984, 24.268], [6.128, 5.539, 16.416], [7.02, 8.374, 20.121], [2.035, 4.724, 22.259], [6.022, 5.04, 18.413], [0.788, 1.234, 23.848], [6.054, 2.858, 19.628], [3.153, 9.896, 20.549], [5.265, 3.604, 16.491], [5.997, 6.429, 20.487], [4.375, 9.877, 18.376], [-0.359, 2.982, 24.27], [4.564, 4.729, 22.456], [4.492, 3.101, 18.336], [1.981, 4.69, 20.21], [3.459, 6.482, 22.738], [-0.685, 4.729, 22.457], [4.903, 6.487, 24.26], [2.296, 4.811, 15.947], [5.416, 0.564, 13.351], [2.047, 8.234, 22.256], [4.563, 1.236, 22.456], [3.446, 2.983, 22.747], [0.608, 9.783, 20.293], [2.163, 1.173, 20.176], [0.715, 6.246, 19.716], [4.904, 9.98, 24.262], [0.708, 3.174, 20.041], [4.574, 8.233, 22.444], [5.607, 8.205, 18.739], [6.042, 1.235, 23.839], [0.906, 9.008, 15.068], [3.458, 9.984, 22.74], [-0.666, 9.996, 18.744], [2.084, 2.985, 24.228], [1.738, 8.138, 20.096], [7.286, 4.723, 22.251], [7.245, 4.738, 20.069], [-0.348, 6.485, 24.264], [2.575, 10.063, 17.089], [2.092, 9.985, 24.212], [3.191, 2.969, 20.668], [-0.685, 1.236, 22.457], [2.034, 1.246, 22.261], [4.563, 6.505, 19.006], [7.7, 4.957, 14.916], [0.79, 4.729, 23.846], [7.335, 2.984, 24.219], [0.012, 6.205, 15.859], [-0.675, 8.232, 22.447], [3.585, 2.53, 13.555], [7.298, 8.234, 22.246], [7.243, 1.266, 20.178], [9.436, 6.675, 18.531], [8.444, 10.03, 20.61], [-0.349, 9.979, 24.263], [3.105, 2.295, 16.571], [8.435, 8.465, 18.652], [9.778, 10.306, 14.629], [4.013, 8.153, 14.535], [2.098, 7.982, 16.607], [0.744, 4.318, 13.951], [7.98, 6.501, 16.96], [3.741, 1.299, 18.862], [1.366, 1.27, 16.672], [0.844, 1.069, 18.657], [-0.381, 10.659, 16.619], [3.348, 4.689, 18.711], [4.559, 6.607, 16.925], [8.694, 6.835, 15.092], [-0.669, 2.895, 18.641], [6.231, 9.504, 15.081], [3.686, 3.617, 15.184], [8.83, 4.647, 18.671], [8.614, 1.272, 18.656], [3.097, 8.059, 18.615], [8.421, 3.026, 20.654], [5.495, 10.27, 16.844], [0.415, 8.2, 18.183], [6.302, 7.216, 14.798], [2.18, 8.625, 13.597]]}, "run_times": ["melt and quench of 2 cells with the learned potential PET-MAD, 64 runs (167 atoms): 2,192 to 5,399 s each on 4 vCPUs (AMD EPYC, Intel Xeon).", "r²SCAN relaxation, 127 runs (167 atoms): 117 to 1,279 s each on 16 vCPUs (AMD EPYC, Intel Xeon).", "HSE06 single point, 4 runs (167 atoms): 496 to 995 s each on 16 vCPUs (AMD EPYC, Intel Xeon)."]}